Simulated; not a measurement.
{"formula": "Tl2AcSbTe4", "space_group": "P2/m", "property": "a calculation that gave no result", "of": {"calculation": "an absorption spectrum with spin–orbit coupling", "settings": {"gap": "HSE06", "wavelength": 589, "thickness": 500}}, "method": {"name": "an absorption spectrum with spin–orbit coupling, for the crystal as relaxed in r²SCAN+rVV10", "program": "dft"}, "notes": ["The remaining notes are on the crystal's structure and ground state.", "Without spin–orbit coupling, a narrow gap in r²SCAN+rVV10 of a compound of Sb, Te, Hg or Tl can be too wide as well as too narrow.", "With spin–orbit coupling a gap in r²SCAN+rVV10 is usually too narrow, so it needn't be nearer the real one than the gap without."], "structure": {"cell": {"a": 8.042, "b": 4.609, "c": 8.371, "beta": 108.44}, "sites": [["Tl", "1a", 0, 0, 0], ["Tl", "1e", 0.5, 0.5, 0], ["Ac", "1f", 0, 0.5, 0.5], ["Sb", "1g", 0.5, 0, 0.5], ["Te", "2m", 0.2594, 0, 0.7295], ["Te", "2n", 0.2759, 0.5, 0.2796]], "relaxed_in": "r²SCAN+rVV10", "starting_structure": "a calculated one from the Alexandria database"}, "ground_state": {"method": "r²SCAN+rVV10", "program": "dft", "energy_above_hull_meV_per_atom": 56, "magnetic_order": "none"}, "notes_on_the_results": {"notes": ["With spin–orbit coupling r²SCAN's bands have no gap, against 0.31 eV without it, and a metal's spectrum with the coupling hasn't been set up here."]}, "run_times": {"this_calculation": ["r²SCAN single point, 2 runs (8 atoms): 16 s (32 k-points) and 40 s (140 k-points) on 4 vCPUs (Intel Xeon).", "r²SCAN single point with band energies (8 atoms, 80 k-points, bands at 137 k-points): 32 s on 16 vCPUs (Intel Xeon).", "r²SCAN single point with band energies, 2 runs (8 atoms, 80 k-points): 41 s (bands at 15 k-points) and 52 s (bands at 35 k-points) on 4 vCPUs (Intel Xeon).", "r²SCAN+SOC single point with band energies (8 atoms, 54 k-points, with a search for the band edges over many further k-points): 9.3 min on 16 vCPUs (Intel Xeon).", "Together these used 2.8 vCPU-hours."]}}